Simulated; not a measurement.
{"material": "amorphous B₅₉H₂₇N₁₄ at 2.428 g/cm³", "nominal_atomic_percent": {"B": 59.0, "H": 27.0, "N": 14.0}, "how_its_cells_were_made": "Learned potentials (NEPs) cooled 6 melts of about 122 atoms (starting temperature 3000 to 3700 K) at 6.6 to 120 K/ps, at the stated density. Of several coolings of each, the amorphous one of lowest energy was annealed by the learned potential PET-MAD. The amorphous ones were 6 from NEP89. VASP, in r²SCAN+rVV10 without spin, then relaxed each glass's atoms at 0 K. Springs hindered gas molecules from forming while it was hot. The density is an input. So fast a quench leaves far more dangling bonds than a real film has, and the composition may really crystallise or unmix.", "caution": "Some of these results are doubtful; see the notes after them.", "cell": "Number 4 of 6. One cell's values scatter about the glass's.", "atoms_in_the_cell": {"B": 72, "H": 33, "N": 17}, "structure": {"method": "A learned potential's quench, last relaxed in r²SCAN+rVV10 by our DFT code.", "cubic_cell_side_angstrom": 8.954, "positions_angstrom": {"B": [[4.11, 7.68, 3.52], [5.82, 1.3, 7.91], [1.23, 0.28, 0.35], [2.64, 7.94, 1.06], [8.84, 1.63, 3.49], [4.56, 6.27, 4.13], [1.5, 8.59, 6.13], [5.72, 2.78, 1.03], [7.51, 4.61, 5.54], [2.08, 6.35, 0.48], [6.41, 6.78, 4.36], [4.91, 6.09, 6.93], [1.07, 3.34, 1.44], [1.75, 5.96, 5.74], [2.17, 0.49, 1.92], [8.87, 2.14, 5.1], [8.38, 8.62, 1.0], [7.33, 7.69, 6.37], [5.69, 2.21, 4.84], [0.2, 6.99, 5.88], [7.64, 2.0, 8.51], [1.87, 6.54, 2.14], [1.84, 7.82, 8.47], [5.9, 5.22, 3.92], [1.3, 4.44, 6.38], [5.95, 8.02, 5.4], [8.78, 8.53, 6.72], [0.03, 3.7, 5.48], [0.04, 3.7, 8.59], [4.5, 1.33, 2.57], [0.68, 6.29, 4.4], [0.6, 1.06, 6.2], [0.91, 7.44, 3.27], [8.52, 6.99, 2.12], [7.25, 6.3, 3.09], [5.91, 3.97, 5.15], [1.31, 4.67, 4.67], [1.79, 1.7, 8.55], [6.03, 8.22, 3.74], [0.16, 8.17, 8.39], [7.26, 0.43, 3.29], [8.32, 6.98, 0.4], [0.62, 5.82, 7.08], [6.08, 4.81, 6.79], [7.91, 5.91, 6.55], [8.7, 4.38, 7.04], [4.05, 2.78, 8.09], [3.53, 0.52, 7.29], [4.41, 7.39, 5.46], [4.06, 4.59, 0.97], [0.49, 0.85, 1.81], [1.31, 1.29, 4.61], [6.43, 0.55, 4.89], [3.7, 5.9, 5.56], [0.48, 5.87, 1.08], [6.09, 4.93, 2.3], [6.82, 0.29, 1.05], [4.39, 4.64, 4.5], [0.74, 6.56, 8.47], [8.04, 3.54, 1.88], [5.1, 8.73, 2.4], [1.25, 0.19, 3.32], [8.66, 4.79, 4.19], [2.53, 8.05, 2.86], [7.37, 1.69, 4.46], [4.49, 4.53, 6.26], [5.92, 6.8, 0.93], [7.84, 0.99, 6.06], [6.63, 6.48, 7.48], [2.87, 7.45, 6.01], [7.95, 6.17, 4.82], [8.65, 8.59, 2.78]], "H": [[5.19, 2.23, 7.58], [2.45, 5.65, 2.66], [4.95, 8.48, 8.55], [1.0, 1.7, 7.13], [2.81, 2.5, 2.11], [6.86, 1.07, 2.32], [6.83, 2.59, 6.68], [3.98, 1.06, 4.58], [5.21, 8.46, 6.88], [2.02, 4.1, 3.95], [3.61, 4.29, 2.04], [3.24, 2.91, 6.25], [8.61, 1.43, 8.7], [5.31, 1.92, 5.92], [2.22, 2.04, 4.62], [1.98, 3.77, 6.99], [6.32, 4.17, 7.76], [6.56, 7.73, 7.5], [7.1, 5.32, 0.18], [1.92, 3.69, 2.18], [3.79, 2.57, 4.07], [3.42, 1.63, 0.85], [2.2, 8.18, 5.12], [5.25, 2.21, 2.16], [3.75, 8.07, 0.75], [4.5, 6.22, 2.21], [3.61, 0.9, 6.15], [3.69, 3.97, 3.87], [4.4, 6.47, 7.93], [3.29, 5.29, 8.1], [8.31, 4.25, 3.18], [2.29, 4.34, 8.92], [7.68, 3.21, 8.72]], "N": [[6.64, 3.7, 1.79], [4.43, 1.78, 4.02], [5.8, 8.16, 1.24], [4.96, 0.09, 7.7], [1.27, 2.99, 0.01], [6.39, 1.55, 0.36], [6.99, 6.32, 0.01], [5.08, 5.74, 1.47], [2.94, 5.17, 0.09], [3.19, 1.58, 1.88], [2.53, 8.27, 7.22], [7.1, 1.72, 7.13], [3.15, 1.59, 8.21], [0.01, 4.43, 1.09], [3.81, 3.46, 6.88], [4.68, 3.43, 0.3], [0.01, 2.3, 2.15]]}}, "density": {"method": "It's an input.", "g_per_cm3": 2.43}, "pressure": {"method": "The static pressure at that density, in r²SCAN+rVV10 by our DFT code.", "known_error": "It was within 1.5 GPa of VASP's in 19 films. It depends on the quench, and isn't a prediction of a deposited film's stress.", "caution": "Some of these results are doubtful; see the notes after them.", "gpa": 20.6, "notes_on_the_results": {"caution": ["At this density the quenched network is strongly compressed, so the values below aren't those of a film that is free of stress."]}}, "thermal_conductivity": {"method": "Calculated by the harmonic theory of Allen and Feldman, in r²SCAN+rVV10 without spin, by our plane-wave PAW DFT code. That relaxed the cell's atoms again at its volume, to 0.003 eV/Å, and found its force constants by perturbation theory, at 500 eV and the k-point (¼, ¼, ¼). They were interpolated to 4×4×4 wavevectors, with the long-ranged forces of the Born charges. A mode's diffusivity sums its couplings to the others by the heat flux, and we gave that sum's delta function a Gaussian's standard deviation of 2.3 meV, which is four spacings of the lower half of the modes. The modes have Bose–Einstein statistics, and the structure is frozen at every temperature. Anharmonicity, the long free paths of sound waves, any electrons' heat and a film's interfaces are left out.", "known_error": "It failed its check, and can read far too low. For 17 films of silicon nitride, silicon and carbon at room temperature, it gave a median 0.7 of the measured value, and 0.4 to 1.0 for eight in ten. It told them apart no better than one constant does. Hydrogenated silicon came out at a third of the measured value, and a bulk diamond-like carbon at under a tenth. Three carbon films read 0.8 to 1.5 at room temperature, and 0.4 to 0.9 at 100 K.", "cautions": ["Some of these results are doubtful; see the notes after them."], "at_300_k_w_per_m_k": 1.51, "along_x_y_and_z_at_300_k_w_per_m_k": [1.5, 1.58, 1.44], "by_temperature_w_per_m_k": {"100 K": 0.453, "150 K": 0.78, "200 K": 1.07, "250 K": 1.31, "300 K": 1.51, "400 K": 1.79, "500 K": 1.97, "600 K": 2.09}, "notes_on_the_results": {"cautions": ["In this cell, halving or doubling the Gaussian changes the value at 300 K by 14%.", "In this cell, halving or doubling the Gaussian changes the value at 100 K by 37%."]}}, "dielectric_response": {"method": "Perturbation theory in r²SCAN+rVV10 by our DFT code, on a shifted 2×2×2 mesh, with the ions' part from the harmonic modes at Γ. One soft mode can dominate that part in a cell.", "known_error": "These weren't checked against measurements, and defect levels in a quenched cell's gap can inflate them. In 16 cells the electronic constant was a median 7% above that of a method in VASP, and the static one 11%.", "electronic_dielectric_constant": 8.18, "static_dielectric_constant": 11.0, "mean_born_charges_e": {"B": 0.51, "H": 0.01, "N": -2.2}}, "notes_on_the_results": {"caution": ["Some or all of this glass's cells have partly unmixed, into domains about as wide as a cell. So the values can depend on the cell's size, and needn't be a uniform glass's."]}, "run_times": ["r²SCAN+rVV10 relaxation, perturbation theory with a field and Allen–Feldman sums in our DFT code (122 atoms): 431 s on 16 vCPUs (AMD EPYC)."]}